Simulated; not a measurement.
{"reaction": "[Cu(H₂O)₆]²⁺ + C₂H₂N₃⁻ ⇌ [Cu(C₂H₂N₃)(H₂O)₄]⁺ + 2 H₂O", "what": "Binding of C₂H₂N₃⁻, to give Cu(II) with 1 × 1,2,3-triazole, at a net charge of +1", "ligand": {"name": "1,2,3-triazole", "as_a_neutral_molecule": "C₂H₃N₃", "SMILES_without_its_movable_protons,_and_with_its_donors_numbered": "c1c[n-:1][n:2][n:3]1"}, "about": "An equilibrium in water at 25 °C and infinite dilution, of the sort that decides what wet etches, cleans and polishes dissolve and keep in solution. A complex here has one central atom, and is given in its lowest form found, with whatever number of bound waters that has. Ions and ligands are crossed to fill series, so many of these species would really precipitate, polymerise or react further, or form too slowly to be seen, and none of that is considered.", "series": ["Binding of C₂H₂N₃⁻, to give M(II) with 1 × 1,2,3-triazole, at a net charge of +1", "Binding of L, with a charge of −1, to give Cu(II) with 1 × L, at a net charge of +1", "Binding of C₂H₂N₃⁻, to give Cu(II) with n × 1,2,3-triazole, at a net charge of +2 − n"], "method": {"solvent": "There are two models of the water, both inside a continuum. The fuller one gives each solute 12 explicit outer waters, beyond any that are bound to its centre. The other has no outer waters. The continuum has no hydrogen bonds, and hydrates small or highly charged ions too weakly, so without outer waters a reaction that neutralises charge is often too favourable by many powers of ten.", "structures": "The learned potential OrbMol-v2, with a cheap continuum and corrections from DFT, searched the number of bound waters, the donors, the protons' places, the shape and the conformation. The lowest forms were then relaxed in B3LYP-D4 by PySCF, in C-PCM water with SMD's radii, with def2-SVP on H to F, def2-TZVP on heavier atoms (less the main groups' f functions), and diffuse functions on N, chalcogens and halogens. They were ranked by their free energy in ωB97M-V, the main method, less 8 kJ/mol for each bound water, which is our estimate of its gain from outer waters. The lowest was given outer waters, as were any close second and any likely form with one or two more bound waters, which may last only among outer ones. The lowest of those was then taken, by that method and the potential's vibrations, or by DFT's own where those were in doubt. It's used in every method. The model with no outer waters uses the form from which that cluster was begun, which needn't be its own lowest. Except under its clusters, a species is described below as it is with no outer waters.", "outer_waters": "The learned potential searched about 250 arrangements of the outer waters on that form, and B3LYP-D4 relaxed the whole of the likeliest cluster in which the solute keeps its protons and ligands. Its vibrations are from one-sided differences of DFT's forces, less the potential's estimate of their anharmonic error. A solute X has the chemical potential of X(H₂O)₁₂, less that of (H₂O)₁₂ at a twelfth of the liquid's concentration. One minimum so stands for the liquid's many arrangements. Bound waters may come off as it relaxes, which leaves more than 12 outer ones, and those further ones are subtracted at water's own chemical potential. The solute's conformation isn't searched again among the waters, so it may keep an inner hydrogen bond that they would really open. A free ligand, or an ion with only water's ligands, usually has the mean of two or three independent searches. Any CCSD(T) value with outer waters is ωB97M-V's, plus what CCSD(T) changes in the reaction without them, in which each proton is for this counted as H₃O⁺ less H₂O. There is none if a species has another form among the waters.", "free_energies": "All methods share the terms for nuclear motion: a rigid rotor with B3LYP-D4's unscaled harmonic vibrations, from differences of its forces, with Grimme's free-rotor entropy for modes under about 100 cm⁻¹. Small imaginary wavenumbers, which waters' nearly free turns often give, count as real. The terms include the spin's multiplicity and the symmetry number, which for a complex and its clusters is that of its donors on the nearest ideal polyhedron, halved if it's chiral and its ligand isn't. A linear complex has the whole molecule's, if that is larger. Other forms, conformers and orbital degeneracy aren't counted. Solutes are at 1 mol/L, and water is the pure liquid.", "energies": "Final energies are single points by PySCF, in the def2-TZVPD basis with density fitting, in SMD's continuum of water at 25 °C, with SMD18's radii for Br and I and at least 2 Å for each metal. Elements past Kr have def2's scalar-relativistic core potentials, and there is no other relativity, no spin–orbit coupling and no counterpoise correction. The second continuum is C-PCM, with 1.2 times the van der Waals radii (1.32 Å for H, and at least 2.4 Å for metals) and no surface tensions. The values in a vacuum are on the same structures. There most ions with two or more negative charges don't bind their last electrons, which only the basis holds in. Open shells are unrestricted. Several fillings of the centre's open shell were tried where its levels lie close.", "water": "With outer waters, a water molecule's chemical potential is the step from (H₂O)₁₂ to (H₂O)₁₃, by the means of about 16 searches of each. Without them, it's that of one molecule in the continuum, at 55.34 mol/L.", "properties": "Charges, spins and Wiberg's bond orders are of ωB97M-V's orbitals in SMD, in intrinsic atomic orbitals that are built on the free atoms' Hartree–Fock orbitals. The frontier levels are that calculation's too, where the lowest empty one is often a diffuse state, and the dipole is about the centre of mass.", "tests": "Of 464 species that were searched again with twice the starts, 13 came out over 14 kJ/mol lower with outer waters, which is 2.5 powers of ten in a constant, and 13 as much higher. The largest fall was 25 kJ/mol. Of 925 searches of outer waters on ions that had several, 1 ended over 25 kJ/mol above their middle one, or the lower of two. Such a stray is left out, but wouldn't be noticed in a complex with a ligand, which nearly always has only one. In 189 reactions with no outer waters, ωB97M-V/def2-QZVPPD was 2.9 kJ/mol from the main method on average (4.2% of their free energies' mean size). In 189 reactions with no outer waters, ωB97M-V by Psi4 was 0.9 kJ/mol from the main method on average (1.3% of their free energies' mean size).", "runs": "The runs below include those on rival forms, whose warnings needn't apply to the forms that are used."}, "results": [{"model": "with 12 outer waters", "equation": "[Cu(H₂O)₆]²⁺ + C₂H₂N₃⁻ ⇌ [Cu(C₂H₂N₃)(H₂O)₄]⁺ + 2 H₂O", "known_error": "Against 553 binding constants that were measured, or follow from measured constants, ωB97M-V's values with 12 outer waters were 2.5 powers of ten off on average (50% of their mean size), with a mean error of +1.8. The other methods' average misses were: PBE0-D3(BJ) 3.3, r²SCAN-D4 2.9, CCSD(T) 2.5 (on 131). Between like-charged cases that differ only in the ion or the ligand, the 2741 changes were off by 67% of their measured mean size, and 92% of the 1754 of a power of ten or more had the right sign. Within one oxidation state, the 2708 changes were off by 67% of their measured mean size, and 92% of the 1736 of a power of ten or more had the right sign. The check of ωB97M-V, whose marks were 2 powers of ten, 50% and 85%, was missed. For the 270 with a ligand that we class, like this one, as binding by one donor, the mean error was +0.3, with a standard deviation of 1.9. For the 137 with this case's charges, the mean error was +1.3, with a standard deviation of 2.0. For the 59 with this ion, the mean error was +2.8, with a standard deviation of 2.0. Too few have this ligand to give an error for those.", "scatter": "Independent searches of one solute's outer waters scatter by about 6 kJ/mol, which here is a standard deviation of about 1.3 in the value.", "log₁₀ K of binding": {"ωB97M-V": 7.9, "PBE0-D3(BJ)": 9.6, "r²SCAN-D4": 8.8}, "agreement": "The 3 methods agree in sign, and span 1.7, or 22% of ωB97M-V's value. They share the structures and the model of the water, whose errors aren't in that spread."}, {"model": "with no outer waters", "equation": "[Cu(H₂O)₆]²⁺ + C₂H₂N₃⁻ ⇌ [Cu(C₂H₂N₃)(H₂O)₄]⁺ + 2 H₂O", "known_error": "Against 553 binding constants that were measured, or follow from measured constants, ωB97M-V's values with no outer waters were 9.3 powers of ten off on average (185% of their mean size), with a mean error of +9.3. The other methods' average misses were: PBE0-D3(BJ) 10.0, r²SCAN-D4 10.1, LC-ωPBE-D3(BJ) 10.4, CCSD(T) 9.1 (on 188). Between like-charged cases that differ only in the ion or the ligand, the 2741 changes were off by 121% of their measured mean size, and 93% of the 1754 of a power of ten or more had the right sign. Within one oxidation state, the 2708 changes were off by 120% of their measured mean size, and 93% of the 1736 of a power of ten or more had the right sign. The check of ωB97M-V, whose marks were 2 powers of ten, 50% and 85%, was missed. For the 270 with a ligand that we class, like this one, as binding by one donor, the mean error was +6.9, with a standard deviation of 5.1. For the 137 with this case's charges, the mean error was +7.7, with a standard deviation of 4.2. For the 59 with this ion, the mean error was +9.6, with a standard deviation of 5.4. Too few have this ligand to give an error for those.", "log₁₀ K of binding": {"ωB97M-V": 13.5, "PBE0-D3(BJ)": 15.6, "r²SCAN-D4": 15.5, "LC-ωPBE-D3(BJ)": 16.7}, "agreement": "The 4 methods agree in sign, and span 3.2, or 24% of ωB97M-V's value. They share the structures and the model of the water, whose errors aren't in that spread.", "in_another_continuum": {"ωB97M-V in C-PCM": 15.4}}], "free_energy's_parts_kJ_per_mol": {"ωB97M-V energy in a vacuum": -873.3, "ωB97M-V SMD solvation": 800.9, "B3LYP-D4 nuclear motion, with spin and symmetry": -4.7, "total with no outer waters": -77.1, "ωB97M-V change to the model with outer waters": 31.8, "total with 12 outer waters": -45.3}, "species": [{"species": "[Cu(H₂O)₆]²⁺", "spin": "doublet", "spins_tried": ["doublet"], "ωB97M-V_⟨S²⟩": 0.751, "coordination_number": 6, "shape": "octahedral", "bonds_to_the_centre": [{"donor": "H₂O", "B3LYP-D4_lengths_Å": [2.022, 2.025, 2.027, 2.028, 2.302, 2.309], "ωB97M-V_bond_orders": [0.18, 0.18, 0.18, 0.18, 0.07, 0.07]}], "ωB97M-V_charges_e": {"Cu": 1.49, "H₂O, on average": 0.09}, "ωB97M-V_spin_on_the_centre": 0.81, "most_positive_proton": {"on": "O", "ωB97M-V_charge_e": 0.442, "B3LYP-D4_bond_length_Å": 0.973}, "ωB97M-V_levels_eV": {"highest filled": -11.1, "lowest empty": -1.126}, "ωB97M-V_dipole_D": 3.8, "ωB97M-V_SMD_solvation_energy_kJ_per_mol": -919.8, "B3LYP-D4_zero_point_energy_kJ_per_mol": 385.2, "B3LYP-D4_symmetric_stretch_of_the_bonds_to_the_centre_cm⁻¹": 373, "symmetry_number": 24, "searched": {"relaxations by the learned potential": 264, "constitutions ranked by DFT": 8, "forms that DFT began to relax": 6}, "other_forms": [{"form": "[Cu(H₂O)₅]²⁺", "spin": "doublet", "shape": "square pyramidal", "donors": {"H₂O": 5}, "free_energy_above_it_with_no_outer_waters_kJ_per_mol": {"ωB97M-V": 5.5, "PBE0-D3(BJ)": 2.9, "r²SCAN-D4": 5.8, "LC-ωPBE-D3(BJ)": -0.2}}, {"form": "[Cu(H₂O)₄]²⁺", "spin": "doublet", "shape": "square planar", "donors": {"H₂O": 4}, "free_energy_above_it_with_no_outer_waters_kJ_per_mol": {"ωB97M-V": 33.1, "PBE0-D3(BJ)": 29.0, "r²SCAN-D4": 35.6, "LC-ωPBE-D3(BJ)": 23.6}}], "its_clusters_with_outer_waters": [{"hydrogen_bonds_given_to_the_outer_waters": 12, "hydrogen_bonds_taken_from_them": 5, "ωB97M-V_charge_on_them_e": 0.58, "B3LYP-D4_bonds_to_the_centre_Å": {"H₂O": [2.018, 2.023, 2.03, 2.035, 2.403, 2.435]}, "ωB97M-V_chemical_potential_less_that_with_no_outer_waters_kJ_per_mol": -25.5}, {"hydrogen_bonds_given_to_the_outer_waters": 12, "hydrogen_bonds_taken_from_them": 4, "ωB97M-V_charge_on_them_e": 0.6, "B3LYP-D4_bonds_to_the_centre_Å": {"H₂O": [1.963, 1.994, 2.066, 2.082, 2.33, 2.508]}, "ωB97M-V_chemical_potential_less_that_with_no_outer_waters_kJ_per_mol": -27.8}, {"hydrogen_bonds_given_to_the_outer_waters": 12, "hydrogen_bonds_taken_from_them": 4, "ωB97M-V_charge_on_them_e": 0.62, "B3LYP-D4_bonds_to_the_centre_Å": {"H₂O": [2.004, 2.019, 2.022, 2.033, 2.425, 2.428]}, "ωB97M-V_chemical_potential_less_that_with_no_outer_waters_kJ_per_mol": -25.9}]}, {"species": "C₂H₂N₃⁻", "spin": "singlet", "ωB97M-V_most_negative_donor's_charge_e": -0.39, "ωB97M-V_levels_eV": {"highest filled": -8.649, "lowest empty": 1.586}, "ωB97M-V_dipole_D": 5.22, "ωB97M-V_SMD_solvation_energy_kJ_per_mol": -267.9, "B3LYP-D4_zero_point_energy_kJ_per_mol": 119.5, "symmetry_number": 2, "searched": {"relaxations by the learned potential": 132, "constitutions ranked by DFT": 1, "forms that DFT began to relax": 2}, "its_clusters_with_outer_waters": [{"hydrogen_bonds_given_to_the_outer_waters": 0, "hydrogen_bonds_taken_from_them": 5, "ωB97M-V_charge_on_them_e": -0.35, "ωB97M-V_chemical_potential_less_that_with_no_outer_waters_kJ_per_mol": -11.2}, {"hydrogen_bonds_given_to_the_outer_waters": 0, "hydrogen_bonds_taken_from_them": 5, "ωB97M-V_charge_on_them_e": -0.39, "ωB97M-V_chemical_potential_less_that_with_no_outer_waters_kJ_per_mol": -6.7}, {"hydrogen_bonds_given_to_the_outer_waters": 0, "hydrogen_bonds_taken_from_them": 4, "ωB97M-V_charge_on_them_e": -0.36, "ωB97M-V_chemical_potential_less_that_with_no_outer_waters_kJ_per_mol": -7.9}]}, {"species": "[Cu(C₂H₂N₃)(H₂O)₄]⁺", "spin": "doublet", "spins_tried": ["doublet"], "ωB97M-V_⟨S²⟩": 0.752, "coordination_number": 5, "shape": "square pyramidal", "opposite_each_other": ["H₂O and H₂O", "H₂O and ring N (like atom 2) of C₂H₂N₃"], "bonds_to_the_centre": [{"donor": "ring N (like atom 2) of C₂H₂N₃", "B3LYP-D4_lengths_Å": [1.937], "ωB97M-V_bond_orders": [0.31]}, {"donor": "H₂O", "B3LYP-D4_lengths_Å": [2.004, 2.043, 2.043, 2.261], "ωB97M-V_bond_orders": [0.17, 0.17, 0.17, 0.07]}], "ωB97M-V_charges_e": {"Cu": 1.43, "C₂H₂N₃": -0.68, "H₂O, on average": 0.06}, "ωB97M-V_spin_on_the_centre": 0.74, "most_positive_proton": {"on": "O", "ωB97M-V_charge_e": 0.445, "B3LYP-D4_bond_length_Å": 0.972}, "ωB97M-V_levels_eV": {"highest filled": -9.6, "lowest empty": -0.869}, "ωB97M-V_dipole_D": 11.97, "ωB97M-V_SMD_solvation_energy_kJ_per_mol": -325.3, "B3LYP-D4_zero_point_energy_kJ_per_mol": 389.2, "symmetry_number": 1, "searched": {"relaxations by the learned potential": 176, "constitutions ranked by DFT": 24, "forms that DFT began to relax": 9}, "other_forms": [{"form": "[Cu(C₂H₂N₃)(H₂O)₅]⁺", "spin": "doublet", "shape": "octahedral", "donors": {"ring N (like atom 2) of C₂H₂N₃": 1, "H₂O": 5}, "free_energy_above_it_with_no_outer_waters_kJ_per_mol": {"ωB97M-V": 0.7, "PBE0-D3(BJ)": 3.6, "r²SCAN-D4": 0.7, "LC-ωPBE-D3(BJ)": 6.5}}, {"form": "[Cu(C₂H₂N₃)(H₂O)₃]⁺", "spin": "doublet", "shape": "square planar", "donors": {"ring N (like atom 2) of C₂H₂N₃": 1, "H₂O": 3}, "free_energy_above_it_with_no_outer_waters_kJ_per_mol": {"ωB97M-V": 10.6, "PBE0-D3(BJ)": 8.2, "r²SCAN-D4": 11.7, "LC-ωPBE-D3(BJ)": 6.4}}], "B3LYP-D4_harmonic_wavenumbers_cm⁻¹": "50i 47 64 82 86 108 117 141 169 176 189 220 247 273 325 334 338 346 384 397 438 499 603 616 663 682 717 822 831 851 901 979 997 1094 1145 1256 1279 1286 1461 1472 1572 1575 1577 1585 3257 3272 3414 3438 3737 3760 3777 3778 3809 3836", "B3LYP-D4_atoms_Å": "Cu 0.000 0.000 0.000; C 1.191 -2.442 -2.952; C -0.049 -3.016 -2.644; N -0.592 -2.296 -1.647; N 0.282 -1.338 -1.372; N 1.366 -1.390 -2.133; H 1.936 -2.726 -3.693; H -0.555 -3.878 -3.074; O -1.053 1.572 -1.239; O -0.109 1.091 1.678; O -1.678 -1.041 0.527; O 1.926 0.597 -0.324; H -0.882 2.487 -0.967; H -0.795 1.536 -2.174; H 0.372 1.936 1.653; H -1.013 1.309 1.961; H -2.496 -0.519 0.472; H -1.732 -1.719 -0.191; H 2.173 0.079 -1.129; H 2.017 1.535 -0.563", "forms_compared_with_outer_waters": {"about": "Each is from its own search, and as DFT left it. Their free energies are by ωB97M-V and the learned potential's vibrations, and are unsure by about 10 kJ/mol. ", "forms": [{"form": "[Cu(C₂H₂N₃)(H₂O)₄]⁺", "spin": "doublet", "shape": "square pyramidal", "donors": {"ring N (like atom 2) of C₂H₂N₃": 1, "H₂O": 4}, "free_energy_kJ_per_mol": 0}, {"form": "[Cu(C₂H₂N₃)(H₂O)₅]⁺", "spin": "doublet", "shape": "octahedral", "donors": {"ring N (like atom 2) of C₂H₂N₃": 1, "H₂O": 5}, "free_energy_kJ_per_mol": 8}]}, "its_clusters_with_outer_waters": [{"hydrogen_bonds_given_to_the_outer_waters": 6, "hydrogen_bonds_taken_from_them": 3, "ωB97M-V_charge_on_them_e": 0.34, "B3LYP-D4_bonds_to_the_centre_Å": {"ring N (like atom 2) of C₂H₂N₃": [1.962], "H₂O": [1.98, 2.032, 2.05, 2.279]}, "ωB97M-V_chemical_potential_less_that_with_no_outer_waters_kJ_per_mol": -21.3}], "the_first_cluster's_B3LYP-D4_atoms_Å": "Cu 0.000 0.000 0.000; C 1.985 -2.456 -2.517; C 0.902 -3.277 -2.194; N 0.091 -2.576 -1.379; N 0.659 -1.389 -1.219; N 1.800 -1.280 -1.889; H 2.850 -2.641 -3.149; H 0.668 -4.294 -2.501; O -1.503 1.010 -1.383; O -0.392 1.179 1.541; O -1.363 -1.348 0.727; O 1.699 1.055 -0.361; H -1.499 1.996 -1.439; H -1.489 0.684 -2.315; H 0.065 2.066 1.542; H -1.345 1.371 1.727; H -2.269 -0.963 0.569; H -1.282 -2.128 0.143; H 2.206 0.455 -0.948; H 1.492 1.850 -0.932; O 0.659 3.631 1.695; H 1.017 3.782 2.602; H 1.352 3.942 1.060; O 1.171 3.031 -2.096; H 1.137 2.358 -2.823; H 0.246 3.334 -1.955; O -2.957 2.007 2.007; H -3.230 2.060 2.936; H -2.718 2.929 1.740; O -3.553 0.083 0.095; H -2.921 0.489 -0.553; H -3.578 0.735 0.828; O -2.417 -2.381 -2.848; H -3.236 -2.219 -2.321; H -1.706 -2.533 -2.193; O 1.158 0.897 -3.830; H 0.240 0.560 -3.923; H 1.573 0.251 -3.225; O -1.479 -0.074 -3.890; H -2.117 0.289 -4.521; H -1.856 -0.946 -3.588; O -1.435 3.736 -1.508; H -1.661 4.063 -0.601; H -2.044 4.176 -2.120; O 1.629 4.024 4.241; H 1.836 3.186 4.683; H 0.980 4.451 4.823; O 2.547 4.418 -0.137; H 2.179 4.006 -0.949; H 2.552 5.371 -0.314; O -4.742 -1.864 -1.430; H -5.017 -2.613 -0.879; H -4.451 -1.172 -0.794; O -1.868 4.348 1.101; H -0.926 4.207 1.390; H -2.109 5.243 1.384"}], "run_times": ["a search by a learned potential (OrbMol-v2, with a cheap continuum), with single points by B3LYP-D4 in C-PCM water in PySCF, 3 runs (3 to 19 atoms): 18 to 197 s each on 8 vCPUs (AMD EPYC).", "relaxation of the likeliest forms by B3LYP-D4 in C-PCM water, in PySCF, 2 runs (19 to 23 atoms): 597 to 905 s each on 8 vCPUs (AMD EPYC).", "a search by a learned potential (OrbMol-v2, with a cheap continuum), with single points and forces by B3LYP-D4 in C-PCM water in PySCF, 2 runs (19 to 23 atoms): 230 to 925 s each on 8 vCPUs (AMD EPYC, Intel Xeon).", "relaxation of the likeliest forms by B3LYP-D4 in C-PCM water, in PySCF, 2 runs (3 to 7 atoms): 17 to 43 s each on 4 vCPUs (AMD EPYC).", "vibrations by B3LYP-D4 in C-PCM water, in PySCF, 2 runs (3 to 7 atoms): 5 to 39 s each on 4 vCPUs (AMD EPYC, Intel Xeon).", "def2-TZVPD single points in PySCF, in four functionals in SMD water, and in ωB97M-V also in C-PCM and a vacuum, 10 runs (3 to 23 atoms): 11 to 1,120 s each on 4 vCPUs (AMD EPYC).", "vibrations by B3LYP-D4 in C-PCM water, in PySCF, 6 runs (13 to 23 atoms): 98 to 846 s each on 16 vCPUs (AMD EPYC, Intel Xeon).", "a search of outer waters by a learned potential (OrbMol-v2, with a cheap continuum), 8 runs (43 to 59 atoms): 465 to 2,014 s each on 32 vCPUs (AMD EPYC, Intel Xeon).", "relaxation with outer waters by B3LYP-D4 in C-PCM water, in PySCF, 7 runs (43 to 56 atoms): 461 to 1,263 s each on 16 vCPUs (AMD EPYC).", "vibrations with outer waters by B3LYP-D4 in C-PCM water, in PySCF, 16 runs (43 to 56 atoms): 1,232 to 2,285 s each on 32 vCPUs (AMD EPYC, Intel Xeon).", "def2-TZVPD single points in PySCF, in three functionals in SMD water, 6 runs (43 to 55 atoms): 519 to 1,498 s each on 16 vCPUs (AMD EPYC, Intel Xeon).", "relaxation with outer waters by B3LYP-D4 in C-PCM water, in PySCF (59 atoms): 1,399 s on 32 vCPUs (AMD EPYC).", "def2-TZVPD single points in PySCF, in three functionals in SMD water, 2 runs (56 to 59 atoms): 1,056 to 1,226 s each on 32 vCPUs (AMD EPYC)."]}